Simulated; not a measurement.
{"series": "cyclo[C(CCH)CCHCHCHCH]* → cyclo[C(C)CCHCHCHCH]* + CH*, on the clean faces of conductors", "what_changes": "the face", "about": "These values are gathered from the members' own records, and the series may have further members that aren't given here. A pair of members is compared in the methods that have both. The methods disagree on it if two put it in opposite orders, each by more than any stated margin, and it's otherwise too close to tell if one is within that margin. Signs are counted likewise. A percentage is null where the mean size is within the margin. Agreement between methods doesn't show that they're right.", "quantities": [{"quantity": "the reaction's energy, in eV", "methods_and_checks": ["Plane-wave PAW DFT. rev-vdW-DF2 made the structures and vibrations, from starts that learned potentials proposed, and r²SCAN+rVV10, optB88-vdW and RPBE are single points on those structures. optB88-vdW is close kin to rev-vdW-DF2, so their agreement shows little, and RPBE has no dispersion, so it binds large fragments too weakly. A star marks what is adsorbed. Each fragment is alone in its cell on a clean face, where a film that grows is crowded and rough. Energies are electronic, with no zero-point energy unless they say so. Against 9 binding energies of H, O and small molecules on Ru, Rh and Ir, derived from measurements, the mean absolute error was 0.33 eV (29% of the mean size) in rev-vdW-DF2, 0.49 (43%) in r²SCAN+rVV10, 0.33 (29%) in optB88-vdW and 0.29 (25%) in RPBE. In rev-vdW-DF2, all of them were too strong. RPBE's error is mostly that of NH₃ and two alkanes, which it binds too weakly or not at all. In rev-vdW-DF2, 7 differences between them of over 0.2 eV (0.61 on average) were 25% off, and 100% had the right sign. So rev-vdW-DF2 missed our pass mark (0.2 eV and 25%, with differences under 50% off and 85% right in sign). Trends between faces are barely tested. No measured case had a halogen, a precursor or a large ligand, or was on Mo or a compound."], "members": [{"member": "Mo(110)", "rev-vdW-DF2": -0.04, "r²SCAN+rVV10": -0.11, "optB88-vdW": -0.08, "RPBE": -0.06}, {"member": "Ru(10-15)", "rev-vdW-DF2": -0.31, "r²SCAN+rVV10": -0.43, "optB88-vdW": -0.2, "RPBE": -0.3}], "agreement": {"margin": 0.05, "all methods but RPBE": {"on_each_member's_sign": {"agree": 1, "disagree": 0, "too_close_to_tell": 1}, "on_each_pair's_order": {"agree": 1, "disagree": 0}}, "all methods": {"on_each_member's_sign": {"agree": 1, "disagree": 0, "too_close_to_tell": 1}, "on_each_pair's_order": {"agree": 1, "disagree": 0}}, "r²SCAN+rVV10 against rev-vdW-DF2": {"on_each_member's_sign": {"agree": 1, "disagree": 0, "too_close_to_tell": 1}, "on_each_pair's_order": {"agree": 1, "disagree": 0}, "mean_difference": -0.095, "mean_absolute_difference_as_percent_of_the_mean_size": 54.3, "mean_absolute_difference_in_changes_between_members_as_percent_of_their_mean_size": 18.5}, "optB88-vdW against rev-vdW-DF2": {"on_each_member's_sign": {"agree": 1, "disagree": 0, "too_close_to_tell": 1}, "on_each_pair's_order": {"agree": 1, "disagree": 0}, "mean_difference": 0.035, "mean_absolute_difference_as_percent_of_the_mean_size": 42.9, "mean_absolute_difference_in_changes_between_members_as_percent_of_their_mean_size": 55.6}, "RPBE against rev-vdW-DF2": {"on_each_member's_sign": {"agree": 1, "disagree": 0, "too_close_to_tell": 1}, "on_each_pair's_order": {"agree": 1, "disagree": 0}, "mean_difference": -0.005, "mean_absolute_difference_as_percent_of_the_mean_size": 8.6, "mean_absolute_difference_in_changes_between_members_as_percent_of_their_mean_size": 11.1}}}, {"quantity": "the barrier, as the rise from the reactants to the highest of them, the top and the products, in eV", "methods_and_checks": ["Plane-wave PAW DFT. rev-vdW-DF2 made the structures and vibrations, from starts that learned potentials proposed, and r²SCAN+rVV10, optB88-vdW and RPBE are single points on those structures. optB88-vdW is close kin to rev-vdW-DF2, so their agreement shows little, and RPBE has no dispersion, so it binds large fragments too weakly. A star marks what is adsorbed. Each fragment is alone in its cell on a clean face, where a film that grows is crowded and rough. Energies are electronic, with no zero-point energy unless they say so. Against 15 barriers of small molecules on Ru, Rh, Ir and NiAl, derived from measurements (three are those of functionals that match molecular beams, one of them RPBE), the mean absolute error was 0.41 eV (46% of the mean size) in rev-vdW-DF2, 0.50 (55%) in r²SCAN+rVV10, 0.35 (39%) in optB88-vdW and 0.16 (18%) in RPBE. On average rev-vdW-DF2 put the 7 from the gas 0.56 eV (77%) too low, the 5 splittings on the surface 0.29 eV (31%) too low and the 3 recombinations 0.28 eV (22%) too high. In rev-vdW-DF2, 29 differences between them of over 0.2 eV (0.87 on average) were 58% off, and 86% had the right sign. So rev-vdW-DF2 missed our pass mark (0.2 eV and 25%, with differences under 50% off and 85% right in sign). RPBE met it. Trends between faces are barely tested. No measured case had a halogen, a precursor or a large ligand, or was on Mo or a silicide."], "members": [{"member": "Mo(110)", "rev-vdW-DF2": 1.12, "r²SCAN+rVV10": 1.16, "optB88-vdW": 1.12, "RPBE": 1.15}, {"member": "Ru(10-15)", "rev-vdW-DF2": 0.98, "r²SCAN+rVV10": 0.96, "optB88-vdW": 1.03, "RPBE": 1.01}], "agreement": {"margin": 0.05, "all methods but RPBE": {"on_each_member's_sign": {"agree": 2, "disagree": 0}, "on_each_pair's_order": {"agree": 1, "disagree": 0}}, "all methods": {"on_each_member's_sign": {"agree": 2, "disagree": 0}, "on_each_pair's_order": {"agree": 1, "disagree": 0}}, "r²SCAN+rVV10 against rev-vdW-DF2": {"on_each_member's_sign": {"agree": 2, "disagree": 0}, "on_each_pair's_order": {"agree": 1, "disagree": 0}, "mean_difference": 0.01, "mean_absolute_difference_as_percent_of_the_mean_size": 2.9, "mean_absolute_difference_in_changes_between_members_as_percent_of_their_mean_size": 42.9}, "optB88-vdW against rev-vdW-DF2": {"on_each_member's_sign": {"agree": 2, "disagree": 0}, "on_each_pair's_order": {"agree": 1, "disagree": 0}, "mean_difference": 0.025, "mean_absolute_difference_as_percent_of_the_mean_size": 2.4, "mean_absolute_difference_in_changes_between_members_as_percent_of_their_mean_size": 35.7}, "RPBE against rev-vdW-DF2": {"on_each_member's_sign": {"agree": 2, "disagree": 0}, "on_each_pair's_order": {"agree": 1, "disagree": 0}, "mean_difference": 0.03, "mean_absolute_difference_as_percent_of_the_mean_size": 2.9, "mean_absolute_difference_in_changes_between_members_as_percent_of_their_mean_size": 0.0}}}]}